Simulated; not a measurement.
{"formula": "Ag2GeS3", "space_group": "Cmc2_1", "property": "an insulator's quasiparticle gap, with spin–orbit coupling", "method": {"name": "G₀W₀ with spin–orbit coupling, starting from the crystal as relaxed in r²SCAN", "program": "dft", "run_in": "G₀W₀ with spin–orbit coupling", "as_run": ["G₀W₀ from r²SCAN, by the DFT code, on the structure that r²SCAN relaxed in the DFT code, with the screening's full dependence on frequency and without phonons. Each band edge is then moved as spin–orbit coupling moves it in r²SCAN."], "by_quantity": ["band gap, least direct gap: G₀W₀ from r²SCAN, plus r²SCAN's shift by spin–orbit coupling"], "in_general": "One step of many-body perturbation theory corrects the band edges, usually r²SCAN's. With elements beyond Ni, each then moves as spin–orbit coupling moves it in r²SCAN. Excitons and phonons are left out. On 23 heavy-atom crystals it missed measured gaps by 0.2 eV on average and 0.9 at worst, mostly too wide. Beyond those, CsF's was 0.8 too narrow. Those tests extrapolated the basis, where this calculation takes the DFT code's correction for it, and their errors needn't hold where compact d or f levels form a band edge. The DFT code calculates the quasiparticle levels, and r²SCAN's with and without the coupling. Our own scripts extrapolate the first in k-points, apply the DFT code's correction for the incomplete basis, interpolate them onto the crystal's denser bands, and add the coupling's effect.", "caveats": ["No parameter was fitted to measurement, but r²SCAN is G₀W₀'s usual start here because it came nearest to measured gaps in tests, which may have included this crystal."]}, "notes": ["G₀W₀ from r²SCAN, by the DFT code, on the structure that r²SCAN relaxed in the DFT code, with the screening's full dependence on frequency and without phonons. Each band edge is then moved as spin–orbit coupling moves it in r²SCAN."], "caution": "Some of these results are doubtful; see the notes after them.", "structure": {"cell": {"a": 11.814, "b": 7.04, "c": 6.451}, "sites": [["Ag", "8b", 0.1549, 0.1475, 0], ["Ge", "4a", 0, 0.3407, 0.4713], ["S", "4a", 0, 0.3592, 0.8348], ["S", "8b", 0.1565, 0.1956, 0.3889]], "relaxed_in": "r²SCAN", "starting_structure": "a calculated one from the Materials Project"}, "values": {"band_gap_by_G₀W₀_plus_r²SCAN's_shift_by_spin–orbit_coupling_in_eV": 1.88, "least_direct_gap_by_G₀W₀_plus_r²SCAN's_shift_by_spin–orbit_coupling_in_eV": 1.95, "excess_of_the_least_direct_gap_over_the_band_gap_by_G₀W₀_plus_r²SCAN's_shift_by_spin–orbit_coupling_in_eV": 0.08}, "notes_on_the_results": {"notes": ["Band gap in G₀W₀, with spin–orbit coupling: 1.88 eV, indirect, from the zone-boundary point k = (1, 0, 0) to Γ. The least direct gap is 1.95 eV, at Γ. Here k is in the reciprocal axes of the conventional cell. Without the coupling the band gap is 1.89 eV. The steps and the error that follow are of that gap.", "In r²SCAN, G₀W₀'s two edge states lie 0.96 eV apart. With bare exact exchange in place of r²SCAN's exchange and correlation they would lie 7.9 eV apart, so screening takes back 6.0 eV. The quasiparticles' weights Z are 0.75 at the top and 0.78 at the bottom.", "Convergence: 64 k-points, with the screening and the empty bands cut off at 100 eV, give an unconverged 1.58 eV between the final edge states. Extrapolating the mesh, from 27 and 64 points, changes that by +0.02 eV. The DFT code's own correction for the incomplete basis, taken from two further runs on that finer mesh, one without it and one with it and with the program's own choice of bands and screening cutoff, changes those states' separation by +0.28 eV. The numerical error is about ±0.25 eV, mostly from the basis. That error's share from the basis isn't measured for this crystal, but is taken as 40% of the correction, and at least 0.25 eV.", "The compact d levels of Ag converge very slowly with the basis in GW, so where they form a band edge, the gap rests on the DFT code's correction for that basis, and may be off by a few tenths of an eV."], "on_the_method": {"caveats": ["The compact d levels of Ag converge very slowly with the basis in GW, so where they form a band edge, the gap rests on the DFT code's correction for that basis, and may be off by a few tenths of an eV.", "The numerical error is about ±0.25 eV, mostly from the basis. That error's share from the basis isn't measured for this crystal, but is taken as 40% of the correction, and at least 0.25 eV."], "uncertainty_of_the_calculation": {"band gap": "0.25 eV"}}}, "run_times": {"this_calculation": ["G₀W₀@r²SCAN quasiparticle energies with their ground state (12 atoms, 3×3×3 k-mesh, 679 bands, 100 eV screening cutoff): 26 s on 16 vCPUs (AMD EPYC).", "G₀W₀@r²SCAN quasiparticle energies with their ground state (12 atoms, 64 k-points, 679 bands, 100 eV screening cutoff): 67 s on 60 vCPUs (Intel Xeon).", "G₀W₀@r²SCAN quasiparticle energies without the basis correction, with their ground state (12 atoms, 64 k-points, 679 bands, 100 eV screening cutoff): 3.4 min on 16 vCPUs (Intel Xeon).", "G₀W₀@r²SCAN quasiparticle energies with the basis correction, with their ground state (12 atoms, 64 k-points, 415 bands, 100 eV screening cutoff): 2.3 min on 16 vCPUs (Intel Xeon).", "r²SCAN single point with band energies, 2 runs (12 atoms, 96 k-points): 18 s (bands at 2 k-points) and 20 s (bands at 18 k-points) on 4 vCPUs (AMD EPYC).", "r²SCAN+SOC single point with band energies (12 atoms, 72 k-points, with a search for the band edges over many further k-points): 24 s on 16 vCPUs (Intel Xeon).", "Together these used 2.9 vCPU-hours."]}}